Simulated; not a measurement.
{"formula": "RbNdTa2O7", "space_group": "P4/mmm", "property": "dielectric response", "method": {"name": "r²SCAN perturbation theory, at 0 K", "program": "our DFT code", "known_error": "In our tests against measurements, in r²SCAN, electronic permittivities under 5, in transition metals' compounds, were typically 10% off (4 crystals); in oxides with 4f in the core, three electronic ones were within 7%."}, "notes": ["The indices and the reflectance, at normal incidence, hold well below the gap and above the vibrations, and the polarisability is by Clausius and Mossotti's relation. A single permittivity is a mean over directions, and the single index and the reflectance follow from the mean electronic permittivity. The principal indices are listed lowest first, and the birefringence is their spread.", "Tensors have x along a and y in the plane of a and b, and a Born tensor is that of the atom at its site's listed position, with a row for each direction of the field. An element's sites are numbered in the structure's order.", "The listed frequencies are harmonic, at Γ and transverse, with each degenerate set given once, and a negative one is imaginary. Stability away from Γ wasn't calculated.", "The values leave out spin–orbit coupling.", "The remaining notes are on the crystal's structure and ground state.", "Nd is calculated as trivalent, with its 4f electrons held in the core, so their moment and levels are left out. Its PAW file is pslibrary's, regenerated with an added f projector that was set by agreement with VASP.", "The gap in r²SCAN is usually too narrow, but the 4f levels that are left out, above all Pr's and Tb's, can really lie inside a wide gap, and make the real one narrower still.", "The ground state's values with spin–orbit coupling are our DFT code's without it, plus the changes that VASP finds in r²SCAN, since our DFT code can't add it with our PAW files that hold 4f electrons in the core."], "caution": "Some of these results are doubtful; see the notes after them.", "structure": {"cell": {"a": 3.864, "c": 11.187}, "sites": [["Rb", "1a", 0, 0, 0], ["Nd", "1b", 0, 0, 0.5], ["Ta", "2h", 0.5, 0.5, 0.2985], ["O", "1d", 0.5, 0.5, 0.5], ["O", "2h", 0.5, 0.5, 0.1388], ["O", "4i", 0, 0.5, 0.3381]], "relaxed_in": "r²SCAN", "starting_structure": "a calculated one from the Open Quantum Materials Database"}, "values": {"static_permittivity": null, "electronic_permittivity": 3.83, "ionic_permittivity": null, "refractive_index": 1.96, "principal_refractive_indices": [1.865, 2.002, 2.002], "birefringence": 0.137, "reflectance_below_the_gap": 0.105, "electronic_polarisability_Å3_per_formula_unit": 19.4, "static_permittivity_tensor": null, "electronic_permittivity_tensor": [[4.01, 0, 0], [0, 4.01, 0], [0, 0, 3.48]], "born_charges_e": [{"site": "Rb", "mean": 1.41, "tensor": [[1.24, 0, 0], [0, 1.24, 0], [0, 0, 1.75]]}, {"site": "Nd", "mean": 3.94, "tensor": [[4.46, 0, 0], [0, 4.46, 0], [0, 0, 2.91]]}, {"site": "Ta", "mean": 5.94, "tensor": [[6.51, 0, 0], [0, 6.51, 0], [0, 0, 4.78]]}, {"site": "O1", "mean": -2.67, "tensor": [[-2.66, 0, 0], [0, -2.66, 0], [0, 0, -2.69]]}, {"site": "O2", "mean": -1.84, "tensor": [[-1.13, 0, 0], [0, -1.13, 0], [0, 0, -3.26]]}, {"site": "O3", "mean": -2.72, "tensor": [[-5.01, 0, 0], [0, -1.9, 0], [0, 0, -1.25]]}], "infrared_active_frequencies_cm-1": [-32, 39, 67, 164, 173, 197, 249, 426, 546, 672, 859], "permittivity_that_each_adds": null, "other_optical_frequencies_cm-1": [81, 117, 184, 218, 293, 326, 470, 662, 927], "highest_polar_longitudinal_frequency_cm-1": 920}, "ground_state": {"method": "r²SCAN", "program": "our DFT code", "energy_above_hull_meV_per_atom": 42, "magnetic_order_without_4f_moments": "none"}, "notes_on_the_results": {"notes": ["The static permittivity is too unsure to count as a result. A vibration at Γ is imaginary, at 32i cm⁻¹, so in r²SCAN the crystal would distort, unless zero-point motion or heat holds it. The ions' response holds only at a minimum. Moving the atoms along the vibration at 32i cm⁻¹ would lower the space group to Amm2 or Pmm2, or further, depending on how its components are combined. From the electrons and the real vibrations alone, the static permittivity would be 32.9 in the plane of a and b and 12.1 along c, with a mean of 26.0. That leaves out a polar vibration that came out imaginary or at zero, so a real crystal's value may be far higher for a field along that vibration's dipole.", "The lowest optical vibration's kinetic energy is 73% Nd and 18% O, and the highest one's 92% O.", "By site, the lowest vibration's kinetic energy is 73% Nd and 11% O1.", "The structure's symmetry forbids piezoelectricity."]}, "run_times": {"this_property": ["Our DFT code, r²SCAN DFPT Γ-point phonons, permittivity and Born charges with their ground state (11 atoms, 100 k-points, 400-point k-mesh for the field's response in a reduced basis, 784-point k-mesh for the sum of the electric susceptibility): 2.3 min on 16 vCPUs (AMD EPYC)."]}}